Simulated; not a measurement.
{"formula": "NaHgF3", "space_group": "P2_13", "property": "lattice thermal conductivity", "of": {"temperature_K": 300}, "method": {"name": "the phonons' Boltzmann equation with three-phonon, four-phonon and isotope scattering, and wave-like tunnelling between branches, on forces from r²SCAN", "program": "The DFT code, phono3py 4.13 and FourPhonon 1.3, with our own scripts for the force constants", "known_error": "In our tests near 300 K, some in PBEsol, crystals that were too anharmonic for this method or had imaginary modes came out at 0.3 to 4 times the measured value."}, "notes": ["The crystal is taken as perfectly ordered, and any mixing of its elements on one kind of site, as in a solid solution, would usually lower the conductivity, and greatly if their masses differ widely.", "Wavevectors q are in the reciprocal axes of the conventional cell.", "The values leave out spin–orbit coupling.", "The remaining notes are on the crystal's structure and ground state.", "The gap of a halide in r²SCAN is typically 25 to 35% too narrow, by our tests.", "With spin–orbit coupling a gap in r²SCAN is usually too narrow, so it needn't be nearer the real one than the gap without."], "caution": "Some of these results are doubtful; see the notes after them.", "values": {"conductivity_W_per_m_K": null}, "structure": {"cell": {"a": 6.731}, "sites": [["Na", "4a", 0.3655, 0.3655, 0.3655], ["Hg", "4a", 0.0885, 0.0885, 0.0885], ["F", "12b", 0.0284, 0.2679, 0.3744]], "relaxed_in": "r²SCAN", "starting_structure": "a calculated one from the Alexandria database"}, "ground_state": {"method": "r²SCAN", "program": "dft", "energy_above_hull_meV_per_atom": 20, "magnetic_order": "none"}, "notes_on_the_results": {"notes": ["The conductivity isn't settled, since in displacements as large as thermal motion's at 300 K the cubic forces are 31.8% of the harmonic ones, and we trust force constants of the lattice at rest only up to 30%. The fitted force constants give no imaginary phonon.", "Its phonons' widths are on average 8.5% of their frequencies, where we trust this perturbation theory only up to 8%. The solution itself came to 1.29 W/(m K), as a mean over directions. That and the figures below may be far off, and count as no values. In our tests, crystals that were too anharmonic mostly came out at 0.4 to 0.9 times their measured conductivities, but CuI at 4 times. The force constants were fitted to the forces in 70 randomly displaced supercells, with Born charges found by perturbation theory with r²SCAN.", "The heat capacity is 2.49 MJ/(m³ K). In displacements as large as classical thermal motion's, the cubic forces are 32% of the harmonic ones. The strongest bonds set that figure, which says little of a loosely held atom. Over all the modes, most of which carry little heat, the phonons' widths are on average 8.5% of their frequencies. Four-phonon collisions make 14% of the scattering of those that carry the heat.", "Half of the heat is carried by phonons below 26 cm⁻¹, and nine tenths below 122, in a spectrum that reaches 414 and whose widest gap runs from 81 to 114. Half is carried by free paths of over 14 nm, in modes that hold 0.56% of the heat capacity. Half is carried by phonons that are faster than 1.4 km/s, and half by those that live longer than 9.3 ps. These medians follow whichever modes still carry the heat, so more scattering can raise them.", "By frequency, in steps of 20 cm⁻¹ from zero, the shares of the heat are 30, 44, 11, 5, 0, 0, 2, 1, 2 and 1%, with 5% above 200. By branch, counted from the lowest at each wavevector, the first 6 carry 28, 30, 17, 2, 2 and 2%, and the other 54 together 18%.", "These are the 8 modes with the largest shares of the heat on this mesh of 343 wavevectors, each with its number of equivalent wavevectors, its frequency, speed and lifetime, and their joint share: branch 3 at q = (1/7, 0, 0), ×6, 24 cm⁻¹, 3.1 km/s, 14 ps, 7.8%; branch 2 at q = (1/7, 0, 0), ×6, 12 cm⁻¹, 1.6 km/s, 48 ps, 7.7%; branch 1 at q = (1/7, 0, 0), ×6, 12 cm⁻¹, 1.7 km/s, 44 ps, 7.1%; branch 2 at q = (1/7, 1/7, 0), ×12, 17 cm⁻¹, 1.6 km/s, 23 ps, 6.1%; branch 3 at q = (1/7, 1/7, 0), ×12, 33 cm⁻¹, 2.6 km/s, 8.6 ps, 6.1%; branch 1 at q = (1/7, 1/7, 0), ×12, 15 cm⁻¹, 1.4 km/s, 25 ps, 5.2%; branch 2 at q = (2/7, 1/7, 1/7), ×24, 27 cm⁻¹, 1.4 km/s, 9.5 ps, 2.9%; branch 1 at q = (2/7, 1/7, 1/7), ×24, 26 cm⁻¹, 1.3 km/s, 10 ps, 2.4%. The modes nearest Γ also stand for the longer waves that the mesh misses, so their shares, and those of the lowest frequencies, depend on the mesh.", "It would be 9% higher without four-phonon scattering, the same with one isotope of each element, and the same by relaxation times. Tunnelling between modes gives 43% of it, or 0.55 W/(m K), which is left out of the shares of the heat above. Our own correction for the longest sound waves, which phono3py's mesh samples poorly, gives 10% of the conductivity. In grains of 100 nm, whose walls scatter every phonon, it is 1.14 W/(m K), or 88% as much. That includes 0.55 W/(m K) of tunnelling, which was calculated again with the walls' scattering added to the modes' widths. Of the heat in those grains, tunnelling aside, half is carried below 33 cm⁻¹ and nine tenths below 152, and the lowest three branches carry 69%. Tunnelling isn't calculated again for the mean values without four-phonon scattering and with one isotope of each element, but is held at 0.55 W/(m K).", "By the fitted force constants, the lowest optical mode at Γ is 49 cm⁻¹, with 84% of its kinetic energy on Hg and 13% on F; and the lowest mode of the waves that double the cell, at X, is 35 cm⁻¹, moving the atoms mostly across the wavevector, with 84% of its kinetic energy on Hg and 13% on F. Under 40 cm⁻¹ the fit can be off by tens of cm⁻¹, and can hide a weak instability. A mode can be low because its atoms are heavy, so these shares needn't show which atom is held most loosely.", "At 300 K its phonons are strongly damped. Heat then also shifts their frequencies, which is left out, and can change the value by a third or more.", "A separate calculation of its harmonic spectrum, by frozen waves, found no imaginary mode at its own wavevectors.", "The remaining notes are on the crystal's structure and ground state.", "Another structure of this formula, one built by analogy with a form of NaCdF₃, in space group R3c, lies 7 meV per atom below the crystal."]}, "run_times": {"this_property": ["Drawing of randomly displaced supercells: 2 s on 4 vCPUs (Intel Xeon).", "r²SCAN single point, 74 runs: from 6 s (80 atoms, 4 k-points) to 74 s (100 atoms, 12 k-points) on 16 vCPUs, summing to 25 min.", "r²SCAN DFPT permittivity and Born charges with their ground state (20 atoms, 54 k-points, further k-points of its own for the field's response): 21 s on 16 vCPUs (AMD EPYC).", "phono3py and FourPhonon, phonon Boltzmann transport with three-phonon scattering and randomly sampled four-phonon processes, after a fit of force constants to given forces (20 atoms, 343 three-phonon q-points): 3.5 min on 16 vCPUs (AMD EPYC).", "Together these used 7.6 vCPU-hours."]}}